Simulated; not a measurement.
{"series": "SiCl4* → SiCl3* + Cl* on NiSi(111)", "what_changes": "the layer that covers the face", "about": "These values are gathered from the members' own records, and the series may have further members that aren't given here. A pair of members is compared in the methods that have both. The methods disagree on it if two put it in opposite orders, each by more than any stated margin, and it's otherwise too close to tell if one is within that margin. Signs are counted likewise. A percentage is null where the mean size is within the margin. Agreement between methods doesn't show that they're right.", "quantities": [{"quantity": "the top above the free molecule, in eV", "methods_and_checks": ["Plane-wave PAW DFT. rev-vdW-DF2 made the structures and vibrations, from starts that learned potentials proposed, and r²SCAN+rVV10, optB88-vdW and RPBE are single points on those structures. optB88-vdW is close kin to rev-vdW-DF2, so their agreement shows little. RPBE has no dispersion, so it binds large fragments too weakly, to the slab and to each other. A star marks what is adsorbed. Energies are electronic, with no zero-point energy unless they say so. PET-MAD ran with D3 dispersion. A covered cell keeps its whole layer, and no barrier to getting through that is counted. Against 15 barriers of small molecules on Ru, Rh, Ir and NiAl, derived from measurements (three are those of functionals that match molecular beams, one of them RPBE), the mean absolute error was 0.41 eV (46% of the mean size) in rev-vdW-DF2, 0.50 (55%) in r²SCAN+rVV10, 0.35 (39%) in optB88-vdW and 0.16 (18%) in RPBE. On average rev-vdW-DF2 put the 7 from the gas 0.56 eV (77%) too low, the 5 splittings on the surface 0.29 eV (31%) too low and the 3 recombinations 0.28 eV (22%) too high. In rev-vdW-DF2, 29 differences between them of over 0.2 eV (0.87 on average) were 58% off, and 86% had the right sign. So rev-vdW-DF2 missed our pass mark (0.2 eV and 25%, with differences under 50% off and 85% right in sign). RPBE met it. Trends between faces are barely tested. No measured case had a halogen, a precursor or a large ligand, or was on Mo or a silicide. That check is of clean faces. Among spectators only two values were checked, water's binding among O on Ru and CO's barrier to burning among O on Rh (with 0.44 of a layer, against the measured 0.5), and the mean absolute error was 0.18 eV (20% of the mean size) in rev-vdW-DF2, 0.33 (37%) in r²SCAN+rVV10, 0.18 (21%) in optB88-vdW and 0.27 (30%) in RPBE. These are too few for a pass."], "members": [{"member": "none", "rev-vdW-DF2": 0.11, "r²SCAN+rVV10": 0.17, "optB88-vdW": 0.03, "RPBE": 1.05}, {"member": "iPr-dad*, 1 in the cell, or 0.6 a nm² (iPr-dad is 1,4-diisopropyl-1,4-diazabutadiene, C8H16N2)", "note": "The saddle's mode hardly changes the reacting Si–Cl distance, so it's mainly another motion, such as a turn, a slide or an approach to the slab.", "rev-vdW-DF2": -0.12, "r²SCAN+rVV10": -0.06, "optB88-vdW": -0.27, "RPBE": 0.95}, {"member": "iPr-amd*, 2 in the cell, or 1.3 a nm² (iPr-amd is N,N'-diisopropylacetamidinate, C8H17N2)", "note": "The reactants are still whole on both sides of this saddle, so it only changes how they're bound. ", "rev-vdW-DF2": 0.04, "r²SCAN+rVV10": 0.03, "optB88-vdW": -0.16, "RPBE": 1.7}, {"member": "CH2CHCH2*, 2 in the cell, or 1.7 a nm²", "note": "The reactants are still whole on both sides of this saddle, so it only changes how they're bound. ", "rev-vdW-DF2": -0.01, "r²SCAN+rVV10": 0.05, "optB88-vdW": -0.14, "RPBE": 1.11}, {"member": "(Cp)*, 3 in the cell, or 1.9 a nm² (Cp is cyclopentadienyl, C5H5)", "note": "The saddle's mode hardly changes the reacting Si–Cl distance, so it's mainly another motion, such as a turn, a slide or an approach to the slab.", "rev-vdW-DF2": -0.08, "r²SCAN+rVV10": -0.01, "optB88-vdW": -0.22, "RPBE": 1.06}, {"member": "(EtCp)*, 3 in the cell, or 1.9 a nm² (EtCp is ethylcyclopentadienyl, C7H9)", "rev-vdW-DF2": 0.06, "r²SCAN+rVV10": 0.14, "optB88-vdW": -0.08, "RPBE": 1.24}, {"member": "Me-amd*, 3 in the cell, or 1.9 a nm² (Me-amd is N,N'-dimethylacetamidinate, C4H9N2)", "note": "The saddle's mode hardly changes the reacting Cl–Si distance, so it's mainly another motion, such as a turn, a slide or an approach to the slab. Its own record lists doubts.", "rev-vdW-DF2": 0.08, "r²SCAN+rVV10": 0.21, "optB88-vdW": -0.13, "RPBE": 1.19}, {"member": "dmap*, 3 in the cell, or 1.9 a nm² (dmap is 1-dimethylamino-2-propoxide, C5H12NO)", "note": "The reactants are still whole on both sides of this saddle, so it only changes how they're bound. Its own record lists doubts. ", "rev-vdW-DF2": -0.07, "r²SCAN+rVV10": -0.18, "optB88-vdW": -0.26, "RPBE": 1.76}, {"member": "PF3*, 3 in the cell, or 2.6 a nm²", "rev-vdW-DF2": 0.31, "r²SCAN+rVV10": 0.32, "optB88-vdW": 0.14, "RPBE": 1.81}, {"member": "Si*, 3 in the cell, or 2.6 a nm²", "rev-vdW-DF2": 0.22, "r²SCAN+rVV10": 0.33, "optB88-vdW": 0.11, "RPBE": 1.11}, {"member": "CO*, 8 in the cell, or 6.9 a nm²", "note": "Its own record lists doubts.", "rev-vdW-DF2": 1.16, "r²SCAN+rVV10": 1.27, "optB88-vdW": 1.04, "RPBE": 2.94}, {"member": "Cl*, 8 in the cell, or 6.9 a nm²", "note": "The saddle's mode hardly changes the reacting Si–Cl distance, so it's mainly another motion, such as a turn, a slide or an approach to the slab. Its own record lists doubts.", "rev-vdW-DF2": 1.69, "r²SCAN+rVV10": 1.83, "optB88-vdW": 1.55, "RPBE": 3.2}, {"member": "Ni*, 9 in the cell, or 7.8 a nm²", "rev-vdW-DF2": -0.75, "r²SCAN+rVV10": -1.01, "optB88-vdW": -0.79, "RPBE": 0.32}], "agreement": {"margin": 0.05, "all methods but RPBE": {"on_each_member's_sign": {"agree": 7, "disagree": 2, "too_close_to_tell": 4}, "on_each_pair's_order": {"agree": 66, "disagree": 0, "too_close_to_tell": 12}}, "all methods": {"on_each_member's_sign": {"agree": 4, "disagree": 8, "too_close_to_tell": 1}, "on_each_pair's_order": {"agree": 50, "disagree": 17, "too_close_to_tell": 11}}, "r²SCAN+rVV10 against rev-vdW-DF2": {"on_each_member's_sign": {"agree": 10, "disagree": 0, "too_close_to_tell": 3}, "on_each_pair's_order": {"agree": 67, "disagree": 0, "too_close_to_tell": 11}, "mean_difference": 0.0346, "mean_absolute_difference_as_percent_of_the_mean_size": 25.7, "mean_absolute_difference_in_changes_between_members_as_percent_of_their_mean_size": 18.7}, "optB88-vdW against rev-vdW-DF2": {"on_each_member's_sign": {"agree": 8, "disagree": 2, "too_close_to_tell": 3}, "on_each_pair's_order": {"agree": 67, "disagree": 0, "too_close_to_tell": 11}, "mean_difference": -0.14, "mean_absolute_difference_as_percent_of_the_mean_size": 38.7, "mean_absolute_difference_in_changes_between_members_as_percent_of_their_mean_size": 9.0}, "RPBE against rev-vdW-DF2": {"on_each_member's_sign": {"agree": 7, "disagree": 4, "too_close_to_tell": 2}, "on_each_pair's_order": {"agree": 53, "disagree": 11, "too_close_to_tell": 14}, "mean_difference": 1.29, "mean_absolute_difference_as_percent_of_the_mean_size": 357.4, "mean_absolute_difference_in_changes_between_members_as_percent_of_their_mean_size": 60.5}}}]}